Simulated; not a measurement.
{"formula": "Y4RhSeS2", "space_group": "P2/m", "property": "orbital make-up of the electronic states", "method": {"name": "r²SCAN, with Löwdin's projections of the states", "program": "our DFT code", "known_error": "In our tests on 61 crystals, our DFT code and VASP agreed within 0.05 eV on a centre and 1 point on a share nine times in ten, but another choice of orbitals often changes a share by 10 to 60% of itself, and typically moves a centre by 0.1 eV, or by 0.3 for an early metal's d and 0.7 for a metal's p."}, "notes": ["Our DFT code projects the states on free atoms' orbitals, made orthogonal by Löwdin's method, and our own script averages over energy, so counts and shares are approximate.", "A shell's centre is the mean energy of the middle 80% of its filled states, over all its element's atoms, and its marks are the means around their 10% and 90% points. Its count includes its share of the bonds, so a formally empty shell has one too.", "Energies are from the Fermi level, and states are counted down to −12 eV, or −17 for Y 4d, Se 4p and S 3p. A shell may have gaps between its marks, so its centre is a mean and needn't be a level. Weight in a distant band can pull a mark far out, and the centre too.", "Densities of states are of both spins, and are converged to about 5%, except beside narrow peaks and in dips. Those at the Fermi level are averaged over about 0.1 eV, so beside a steep edge they take in its tail.", "The rest of the states lies in shells that aren't named, such as most elements' outer s, or in no orbital, as between the atoms. Most metals' empty p shells aren't projected on, so their neighbours' counts and shares take in part of that weight.", "The d shell of Y is wide enough to take in part of the neighbours' states, so its weight in the filled states and at the Fermi level can be too high.", "These states are calculated without spin–orbit coupling, which would split Se 4p."], "structure": {"cell": {"a": 6.983, "b": 3.939, "c": 6.99, "beta": 109.1}, "sites": [["Y", "2m", 0.2554, 0, 0.7643], ["Y", "2n", 0.2419, 0.5, 0.2333], ["Rh", "1a", 0, 0, 0], ["Se", "1f", 0, 0.5, 0.5], ["S", "1e", 0.5, 0.5, 0], ["S", "1g", 0.5, 0, 0.5]], "relaxed_in": "r²SCAN", "starting_structure": "a calculated one from the Alexandria database"}, "values": {"filled_shells": {"Y 4d": {"electrons_per_atom": 2.0, "centre_eV": null, "lower_mark_eV": null, "upper_mark_eV": -0.2}, "Rh 4d": {"electrons_per_atom": 8.5, "centre_eV": -2.51, "lower_mark_eV": -3.1, "upper_mark_eV": -2.1}, "Se 4p": {"electrons_per_atom": 4.6, "centre_eV": -4.8, "lower_mark_eV": -5.9, "upper_mark_eV": -3.6}, "S 3p": {"electrons_per_atom": 4.7, "centre_eV": -5.04, "lower_mark_eV": -6.0, "upper_mark_eV": -3.8}}, "states_at_the_fermi_level_per_eV_per_atom": 0.61, "mean_states_per_eV_per_atom_in_ranges_from_the_fermi_level": {"−1.5 to 0 eV": 0.26, "−0.3 to 0 eV": 0.65, "0 to 0.3 eV": 0.56, "0 to 1.5 eV": 0.51}, "shares_at_the_fermi_level_percent": {"Y 4d": 76, "Rh 4d": 7, "S 3p": 3, "Se 4p": 2, "the rest": 13}, "states_at_the_fermi_level_per_eV_per_atom_of_its_element": {"Y 4d": 0.92, "Rh 4d": 0.34, "Se 4p": 0.078, "S 3p": 0.064}}, "ground_state": {"method": "r²SCAN", "program": "our DFT code", "energy_above_hull_meV_per_atom": 52, "magnetic_order": "none"}, "notes_on_the_results": {"notes": ["Part of Y 4d lies far down, among the s bands, which pull its lower mark down to −9.1 eV, and can pull its centre too, which comes out at −3.21 eV, so neither is given as a value.", "Within 1.5 eV of the Fermi level the density of states, per eV and atom and averaged over about 0.1 eV, is highest (0.67) at −0.15 eV. It stays above half of that from −0.58 to +0.68 eV. Unaveraged, it is under 0.002, as in a gap or a very light band, from about −1.33 to −0.98 eV."]}, "run_times": {"this_property": ["Our DFT code, r²SCAN single point with density of states (8 atoms, 324 k-points, 1,700-point k-mesh for the density of states): 30 s on 16 vCPUs (AMD EPYC)."]}}